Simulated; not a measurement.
{"formula": "Ga5O7(OH)", "space_group": "P6_3mc", "property": "Seebeck coefficient against doping and temperature", "of": {"carriers": "holes"}, "method": {"name": "Boltzmann equation at a constant relaxation time, on HSE06's bands with spin–orbit coupling, as our own script fitted them to its levels and r²SCAN's", "program": "The DFT code and BoltzTraP2 26.3.1", "known_error": "In our only tests with gaps over 1 eV in r²SCAN, on three oxides and TiCoSb, whose gaps reach 2.2 eV, it fell short of all 14 measured coefficients, typically by a third. Our checks add no k-points between the lines that a note describes, so a value can occasionally be off by several times what they show, above all where many bands cross near an edge, as in a supercell."}, "notes": ["Each mass is that of one parabolic band with as many holes and the same conductivity or Seebeck coefficient.", "The values without an axis are for grains of all orientations side by side.", "While one sign of carrier conducts, the coefficient depends on how the relaxation time changes with energy, and not on its length. The second set of values has scattering in proportion to the density of states, which in doped crystals missed measurements by more, nearly always falling short, and sometimes had the wrong sign.", "Doping only moves the Fermi level in the static crystal's bands, which is crude at 10²¹ per cm³. Phonon drag and polarons are left out, and whether the crystal can be so doped or so heated isn't calculated.", "The remaining notes are on the crystal's structure and ground state.", "The gap in r²SCAN is typically 20 to 30% too narrow, by our tests."], "caution": "Some of these results are doubtful; see the notes after them.", "values": {"net_doping_per_cm3": [1e+18, 1e+19, 1e+20, 1e+21], "seebeck_coefficient_microvolt_per_K": {"300 K": [734, 536, 339, 154], "600 K": [819, 620, 422, 228], "900 K": [865, 667, 469, 272]}, "seebeck_coefficient_with_scattering_by_density_of_states_microvolt_per_K": {"300 K": [673, 475, 279, 94], "600 K": [765, 566, 368, 176], "900 K": [824, 626, 428, 234]}, "seebeck_coefficient_by_axis_microvolt_per_K": {"a": {"300 K": [751, 552, 355, 163], "600 K": [826, 627, 429, 233], "900 K": [870, 672, 474, 277]}, "c": {"300 K": [715, 517, 321, 142], "600 K": [809, 611, 413, 220], "900 K": [858, 660, 461, 266]}}, "conductivity_over_relaxation_time_1e18_per_ohm_m_s": {"300 K": [0.0058, 0.058, 0.58, 5.1], "600 K": [0.0036, 0.036, 0.36, 3.3], "900 K": [0.0026, 0.026, 0.26, 2.4]}, "conductivity_over_relaxation_time_by_axis_1e18_per_ohm_m_s": {"a": {"300 K": [0.0047, 0.047, 0.47, 4.5], "600 K": [0.0032, 0.032, 0.32, 3.0], "900 K": [0.0023, 0.023, 0.23, 2.2]}, "c": {"300 K": [0.0081, 0.081, 0.79, 6.4], "600 K": [0.0045, 0.045, 0.44, 4.0], "900 K": [0.0031, 0.031, 0.31, 2.9]}}, "fermi_level_below_the_valence_band_top_eV": {"300 K": [-0.16, -0.1, -0.04, 0.04], "600 K": [-0.38, -0.27, -0.15, -0.02], "900 K": [-0.63, -0.45, -0.27, -0.09]}, "conductivity_mass_in_electron_masses": {"300 K": [4.8, 4.8, 4.9, 5.5], "600 K": [7.8, 7.8, 7.9, 8.5], "900 K": [11, 11, 11, 12]}, "seebeck_mass_in_electron_masses": {"300 K": [6.5, 6.5, 6.5, 6.3], "600 K": [6.2, 6.2, 6.2, 6.1], "900 K": [5.9, 5.9, 5.9, 5.9]}, "highest_power_factor_over_relaxation_time_1e10_W_per_m_K2_s": {"300 K": 12, "600 K": 17, "900 K": 18}, "doping_at_that_power_factor_per_cm3": {"300 K": 8e+20, "600 K": 1e+21, "900 K": 1e+21}, "seebeck_coefficient_at_that_power_factor_microvolt_per_K": {"300 K": 168, "600 K": 228, "900 K": 272}, "gap_of_these_bands_eV": 4.36}, "structure": {"cell": {"a": 5.824, "c": 9.063}, "sites": [["Ga", "2b", "1/3", "2/3", 0], ["Ga", "2b", "1/3", "2/3", 0.3829], ["Ga", "6c", 0.1661, 0.8339, 0.6795], ["O", "2a", 0, 0, 0.0579], ["O", "2b", "1/3", "2/3", 0.7912], ["O", "6c", 0.165, 0.835, 0.2826], ["O", "6c", 0.4849, 0.5151, 0.5433], ["H", "2a", 0, 0, 0.4502]], "relaxed_in": "r²SCAN", "starting_structure": "a calculated one from the Materials Cloud three-dimensional crystals database, as copied in the data set Massive Atomic Diversity"}, "ground_state": {"method": "r²SCAN", "program": "dft", "energy_above_hull_meV_per_atom": 10, "magnetic_order": "none"}, "notes_on_the_results": {"notes": ["The bands are r²SCAN's, corrected by a fit to HSE06's own levels at 36 k-points. Near the edges the fit misses a point that is left out of it by about 3 meV, on average.", "The bands have a gap of 4.36 eV, against a gap of 3.20 eV in r²SCAN with spin–orbit coupling.", "Within 0.3 eV of their top, the valence bands have maxima at Γ (one valley, shared by 2 bands), at A (one valley, shared by 2 bands, 0.14 eV lower), at Γ (one valley, 0.23 eV lower), at a point near k = (0.17, 0.17, 0) (6 valleys, in one spin–orbit branch, 0.27 eV lower) and further off at other points. Here k is in the reciprocal axes of the conventional cell. Valleys with a barrier of under 15 meV between them count as one. Where the coupling parts the spins, a valley that is named for a point may lie beside it. Where two bands cross, the interpolation can make the crossing look like a valley.", "The sums count the calculated bands' states within 1.2 eV of the band edges, with BoltzTraP2's limit on the Fermi function's argument (fd._FD_XMAX) set to 60. For the second set, our script finds the mean squared velocity at each energy in bins of 0.005 meV, on up to eight randomly shifted k-meshes.", "BoltzTraP2 interpolated the bands from 144 k-points that symmetry leaves distinct, and misses further points near the edges by about 1 meV. The crystal's lattice planes lie up to 9.1 Å apart, so each k-point near a band edge was put on a line of 16 across the zone, at right angles to those planes. As a check, the sums were repeated with lines of half as many, and with a Fourier series that is smoother from one line to the next, each time with other random shifts. That changes the given tables of Seebeck coefficients and conductivities by 3% or less, with a coefficient's size taken as at least 86 μV/K and at most 500.", "The highest power factor is sought among the dopings of 10¹⁷ to 10²¹ per cm³ that give the coefficient the carriers' own sign, and leave the Fermi level within 0.5 eV of the gap. At 600 and 900 K it is still rising at one of those limits."]}, "run_times": {"this_property": ["r²SCAN+SOC single point with band energies, 4 runs (28 atoms, 48 k-points): from 23 s (bands at 6 k-points) to 55 s (bands at 45 k-points) on 16 vCPUs (Intel Xeon), summing to 2.5 min.", "Gaussian-process model of a hybrid's correction to the bands, 3 runs: 1 to 2 s each on 4 vCPUs (AMD EPYC), summing to 5 s.", "HSE06+SOC single point with band energies, 5 runs (28 atoms, 18 k-points, bands at 6 k-points, light settings): 3.3 to 5.0 min each on 32 vCPUs (Intel Xeon), summing to 20 min.", "r²SCAN+SOC single point with band energies, 2 runs (28 atoms, 48 k-points): 46 s (bands at 49 k-points) and 63 s (bands at 50 k-points) on 16 vCPUs (Intel Xeon).", "BoltzTraP2, band interpolation and Boltzmann transport, 3 runs (28 atoms, 34 bands): from 33 s to 38 s (both of those: 144 irreducible k-points) on 4 vCPUs (AMD EPYC), summing to 1.8 min.", "BoltzTraP2, band interpolation and search for valleys (28 atoms, 34 bands, 51 irreducible k-points): 3 s on 4 vCPUs (AMD EPYC).", "Together these used 12 vCPU-hours."]}}